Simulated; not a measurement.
{"material": "amorphous Si₆₉Y₂₂Al₉ oxide", "family": "silicate glasses and oxynitrides", "design": {"base": "Si", "second": "Al", "second_percent": 9, "third": "Y", "third_percent": 22, "fourth": null, "fourth_percent": 0, "nitrogen": 0}, "nominal_atomic_percent": {"Al": 3.16, "O": 64.85, "Si": 24.25, "Y": 7.73}, "method": "One cell of this glass, which learned potentials quenched from the melt and DFT then relaxed. One cell's values scatter about the glass's. Springs kept the hot anions from pairing. So fast a quench leaves more disorder than a real glass has, and the composition may really crystallise or unmix. VASP then calculated the cells in r²SCAN+rVV10 at one k-point, without spin. A cell counts as relaxed if no force is over 0.15 eV/Å. A learned potential proposes how the ions follow a strain or a field, and directions in which it slides are pinned. That can leave one cell's modulus a fifth too high. The moduli are Voigt's averages, an upper bound. Neighbours are counted within 1.32 times the cation's usual distance to its three nearest anions, and their means are over the cations. The mean bond length averages each kind of bond's median. The formation energy is from the elements' crystals and molecules, whose runs had their own cutoff and k-meshes, with no correction. The electrons' responses are plain r²SCAN's. The spectrum is of independent electrons on a finer mesh, with the empty bands raised by HSE06's shift. Tauc's line is fitted where α is 30,000 to 200,000 per cm, and no gap is given where it ends well below the cells' lowest transitions. The index is at 633 nm, from ε∞ in a finite field, with that spectrum's dispersion.", "check_against_measurements": {"summary": "Against measurements on dense films and bulk glasses of oxides and oxynitrides, this method's mean error, and its root-mean-square error in a change, were: density 1% low and 5% (45 cases); Young's modulus 18% low and 21% (29 cases); index 1% high and 3% (34 cases); dielectric constant κ 3% low and 37% (76 cases); Tauc gap 13% low and 23% (31 cases, and 1 with no value). Over amorphous materials of all sorts, they were 1% high and 2% for 50 bond lengths, and 1% high and 13% for 53 coordination numbers. No formation energy or thermal conductivity was compared.", "properties": {"density": {"bar": "met", "least_change_taken_as_resolved": "12%"}, "Young's modulus": {"bar": "missed, with an error in a change of 21% (23% among films), against a bar of 11% and 64% for predicting no change", "least_change_taken_as_resolved": "26%"}, "refractive index": {"bar": "missed, with an error in a change of 4.1% among films, against a bar of 3.5% and 19% for predicting no change", "least_change_taken_as_resolved": "7%"}, "dielectric constant κ": {"bar": "missed, with an error in a change of 37% (45% among films), against a bar of 15% and 90% for predicting no change", "least_change_taken_as_resolved": "45%"}, "Tauc gap": {"bar": "missed, with an error in a change of 23%, against a bar of 9% and 39% for predicting no change", "least_change_taken_as_resolved": "26%"}, "mean bond length": {"bar": "missed, with an error in a change of 2.7% among films, against a bar of 2% and 22% for predicting no change", "least_change_taken_as_resolved": "4%"}, "mean coordination number": {"bar": "missed, with an error in a change of 13% (15% among films), against a bar of 10% and 69% for predicting no change", "least_change_taken_as_resolved": "17%"}}}, "atoms_in_the_cell": {"Al": 3, "O": 63, "Si": 24, "Y": 7}, "density_g_per_cm3": 3.033, "youngs_modulus_gpa": 80.596, "mean_coordination": 4.559, "mean_bond_length_angstrom": 1.855, "formation_energy_ev_per_atom": -3.159, "static_dielectric_constant": 6.918, "refractive_index": 1.612, "tauc_gap_ev": 6.497, "bulk_modulus_gpa": 48.293, "shear_modulus_gpa": 32.981, "electronic_dielectric_constant": 2.561, "hse06_gap_between_levels_at_gamma_ev": 5.889, "failures": [], "structure_from_the_learned_potential": {"cubic_cell_side_angstrom": 10.943, "positions_angstrom": {"Al": [[0.676, 2.382, 8.63], [4.211, 10.156, 3.932], [8.446, 10.456, 5.48]], "O": [[4.171, 3.074, 7.828], [0.567, 5.464, 10.305], [2.116, 7.504, 2.214], [2.791, 1.488, 0.674], [5.764, 9.761, 8.567], [1.095, 6.284, 7.855], [2.013, 3.37, 9.193], [2.758, 10.32, 2.971], [7.853, 9.649, 6.881], [7.644, 7.863, 8.741], [1.45, 0.631, 4.895], [1.937, 2.069, 2.98], [10.131, 8.781, 2.196], [5.881, 2.11, 6.172], [6.274, 0.705, 1.709], [5.923, 9.537, 0.223], [8.864, 3.332, 6.134], [2.684, 5.398, 3.769], [7.635, 9.333, 2.352], [10.62, 3.91, 8.25], [4.716, 0.82, 10.032], [0.895, 9.881, 6.879], [0.272, 2.384, 0.954], [3.513, 5.517, 8.658], [4.096, 6.621, 5.535], [6.444, 2.809, 3.768], [1.131, 7.402, 4.787], [2.203, 7.567, 9.928], [7.233, 0.381, 4.632], [0.212, 5.995, 2.74], [8.691, 2.617, 0.635], [9.565, 0.196, 0.71], [10.356, 1.612, 9.573], [4.046, 9.25, 5.388], [4.356, 3.771, 10.388], [9.371, 7.696, 10.814], [2.34, 4.056, 1.201], [3.161, 7.937, 7.576], [9.902, 0.376, 5.782], [7.657, 4.294, 10.042], [8.628, 6.895, 3.052], [6.203, 4.63, 7.058], [0.407, 4.012, 5.16], [2.005, 0.724, 9.218], [9.53, 6.13, 8.687], [3.146, 9.886, 10.625], [9.069, 8.969, 4.614], [7.174, 0.7, 9.942], [10.282, 8.532, 8.441], [9.411, 5.191, 1.183], [4.652, 0.864, 4.268], [0.299, 0.076, 2.539], [5.789, 7.903, 6.881], [9.573, 5.841, 6.007], [0.609, 9.453, 0.251], [5.088, 9.329, 2.602], [4.174, 6.059, 0.869], [5.443, 5.296, 3.647], [4.739, 3.529, 1.885], [0.953, 1.724, 6.986], [9.214, 4.423, 3.75], [7.078, 4.279, 1.662], [4.069, 3.973, 5.445]], "Si": [[1.576, 6.634, 3.477], [3.876, 4.514, 0.866], [1.801, 2.549, 1.381], [6.805, 8.824, 7.729], [3.121, 0.521, 10.361], [9.77, 4.351, 5.317], [9.173, 7.671, 9.259], [2.525, 6.776, 8.549], [0.064, 5.354, 8.822], [1.64, 0.431, 3.293], [4.273, 8.008, 6.338], [6.087, 1.481, 4.673], [5.964, 10.622, 9.892], [9.56, 5.608, 2.76], [4.108, 5.389, 4.568], [8.795, 8.506, 3.085], [8.297, 4.22, 0.55], [10.612, 10.099, 1.361], [3.47, 3.928, 9.005], [9.956, 1.676, 0.163], [5.991, 4.0, 2.832], [0.469, 0.335, 6.232], [6.311, 10.061, 1.773], [5.216, 3.487, 6.65]], "Y": [[1.302, 9.568, 9.079], [3.76, 8.228, 0.964], [8.238, 4.504, 7.777], [0.378, 7.14, 0.625], [10.563, 7.81, 6.231], [2.019, 2.83, 5.239], [6.267, 2.22, 0.181]]}}, "structure_relaxed_by_dft": {"cubic_cell_side_angstrom": 10.931, "positions_angstrom": {"Al": [[0.705, 2.334, 8.635], [4.211, 10.16, 3.915], [8.443, 10.428, 5.453]], "O": [[4.211, 3.066, 7.856], [0.572, 5.444, 10.304], [2.11, 7.498, 2.238], [2.792, 1.507, 0.66], [5.802, 9.792, 8.53], [1.103, 6.243, 7.847], [2.019, 3.375, 9.172], [2.767, 10.313, 2.937], [7.889, 9.592, 6.857], [7.63, 7.837, 8.735], [1.471, 0.62, 4.885], [1.935, 2.069, 2.973], [10.128, 8.755, 2.189], [5.889, 2.1, 6.175], [6.269, 0.729, 1.711], [5.935, 9.569, 0.198], [8.842, 3.307, 6.119], [2.68, 5.378, 3.781], [7.632, 9.322, 2.325], [10.608, 3.867, 8.257], [4.709, 0.849, 9.993], [0.878, 9.871, 6.874], [0.267, 2.374, 0.947], [3.529, 5.517, 8.643], [4.067, 6.614, 5.551], [6.446, 2.812, 3.773], [1.119, 7.37, 4.811], [2.19, 7.556, 9.927], [7.215, 0.361, 4.623], [0.209, 5.979, 2.749], [8.679, 2.616, 0.636], [9.539, 0.185, 0.725], [10.343, 1.576, 9.561], [4.028, 9.244, 5.365], [4.35, 3.787, 10.406], [9.35, 7.671, 10.818], [2.323, 4.07, 1.208], [3.148, 7.945, 7.578], [9.896, 0.37, 5.726], [7.614, 4.271, 10.03], [8.606, 6.873, 3.026], [6.214, 4.635, 7.04], [0.4, 4.011, 5.134], [1.975, 0.754, 9.197], [9.521, 6.095, 8.69], [3.149, 9.895, 10.578], [9.049, 8.942, 4.591], [7.169, 0.771, 9.918], [10.279, 8.491, 8.449], [9.405, 5.178, 1.168], [4.643, 0.879, 4.265], [0.296, 0.069, 2.545], [5.773, 7.908, 6.87], [9.546, 5.817, 5.993], [0.62, 9.444, 0.253], [5.094, 9.334, 2.59], [4.16, 6.083, 0.895], [5.452, 5.306, 3.677], [4.723, 3.553, 1.917], [0.945, 1.719, 6.964], [9.184, 4.399, 3.732], [7.065, 4.284, 1.663], [4.072, 3.963, 5.462]], "Si": [[1.57, 6.615, 3.493], [3.86, 4.537, 0.893], [1.793, 2.557, 1.378], [6.813, 8.807, 7.713], [3.115, 0.546, 10.326], [9.745, 4.329, 5.298], [9.158, 7.634, 9.26], [2.522, 6.767, 8.545], [0.071, 5.314, 8.819], [1.646, 0.431, 3.28], [4.253, 8.011, 6.333], [6.086, 1.483, 4.67], [5.975, 10.656, 9.857], [9.547, 5.586, 2.747], [4.104, 5.381, 4.586], [8.78, 8.482, 3.061], [8.28, 4.216, 0.544], [10.601, 10.082, 1.363], [3.481, 3.931, 9.007], [9.931, 1.663, 0.163], [5.993, 4.013, 2.849], [0.47, 0.333, 6.203], [6.314, 10.068, 1.756], [5.226, 3.48, 6.654]], "Y": [[1.292, 9.555, 9.059], [3.728, 8.251, 0.97], [8.236, 4.468, 7.773], [0.386, 7.126, 0.628], [10.519, 7.79, 6.232], [2.013, 2.836, 5.242], [6.231, 2.259, 0.189]]}}, "run_times": ["melt and quench on the learned potential PET-MAD-S 1.6 (with VASP's single points, to correct its pressure), 6 runs (97 to 102 atoms): 4,576 to 4,898 s each on 4 vCPUs (Intel Xeon).", "r²SCAN+rVV10 relaxation in VASP, 6 runs (97 to 102 atoms): 256 to 807 s each on 16 vCPUs (AMD EPYC, Intel Xeon).", "r²SCAN response to a field in VASP, 4 runs (97 to 102 atoms): 977 to 2,430 s each on 16 vCPUs (AMD EPYC, Intel Xeon).", "r²SCAN+rVV10 force constants in VASP, 4 runs (97 to 102 atoms): 687 to 1,149 s each on 16 vCPUs (AMD EPYC).", "r²SCAN+rVV10 elastic constants in VASP, 6 runs (97 to 102 atoms): 641 to 1,449 s each on 16 vCPUs (AMD EPYC, Intel Xeon).", "HSE06 levels in VASP, 4 runs (97 to 102 atoms): 125 to 501 s each on 16 vCPUs (AMD EPYC, Intel Xeon).", "r²SCAN optical spectrum in VASP, 4 runs (97 to 102 atoms): 459 to 740 s each on 16 vCPUs (AMD EPYC)."]}